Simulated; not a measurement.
{"formula": "Sr2MnO3F", "space_group": "P4/nmm", "property": "infrared spectrum", "method": {"name": "r²SCAN+U (U = 1.7 eV on Mn), from the harmonic vibrations at Γ and the Born charges, with those charges from Berry phases, and with the electronic permittivity in HSE06", "program": "dft", "known_error": "In our tests of r²SCAN on 200 measured infrared and Raman lines of 41 crystals, half of the frequencies were within 1.6% and nine in ten within 7%, soft ones worst, but no intensity was compared with a measurement; none of those tests was on a magnet."}, "notes": ["In our tests HSE06's electronic permittivity was 5% below the measured one in MnO, and 7 to 25% below PBEsol+U's in four oxides.", "By symmetry, the optical modes are 6A1g + B1g + 7Eg, seen in Raman spectra alone; 5A2u + 6Eu, seen in infrared spectra alone; and B2u, seen in neither.", "Only a few kinds of bond are examined in naming a mode's motion, so it may also stretch others.", "The magnetic order has less symmetry than the atoms, and the modes are averaged over its domains, so any splitting that it causes is left out.", "The lines are at their harmonic, transverse frequencies. Stability away from Γ wasn't calculated. Intensities are areas, averaged over directions and for a mole of the formula as it's written. A relative one has the largest as 100, and is null where symmetry forbids the line. Brackets give the direction of the field that is absorbed. Only the main shares of the kinetic energy are given.", "The remaining notes are on the crystal's structure and ground state.", "In our tests on oxides, the gap in r²SCAN with a U missed measured ones by 0.5 eV on average, and was about as often too wide as too narrow.", "r²SCAN+U can choose the wrong magnetic order, or give one to a crystal that really has none."], "structure": {"origin_choice": 2, "cell": {"a": 3.779, "c": 13.513}, "sites": [["Sr", "2c", 0.25, 0.25, 0.0989], ["Sr", "2c", 0.25, 0.25, 0.3783], ["Mn", "2c", 0.25, 0.25, 0.7662], ["O", "2c", 0.25, 0.25, 0.9172], ["O", "4f", 0.75, 0.25, 0.2558], ["F", "2c", 0.25, 0.25, 0.5632]], "relaxed_in": "r²SCAN+U (U = 1.7 eV on Mn)", "starting_structure": "a calculated one from the Open Quantum Materials Database"}, "values": {"infrared_active_lines": 11, "strongest_line_cm-1": 589, "its_intensity_km_per_mol": 1938, "total_intensity_km_per_mol": 5061, "highest_polar_longitudinal_frequency_cm-1": 736, "lines": [{"frequency_cm-1": 59, "symmetry": "Eg", "relative_intensity": null, "raman_active": true, "kinetic_energy": "Sr 64%, Mn 21%, O 15%"}, {"frequency_cm-1": 93, "symmetry": "Eu (⊥ c)", "relative_intensity": 5, "raman_active": false, "kinetic_energy": "Sr 65%, F 33%"}, {"frequency_cm-1": 104, "symmetry": "Eu (⊥ c)", "relative_intensity": 6, "raman_active": false, "kinetic_energy": "F 59%, Sr 38%"}, {"frequency_cm-1": 114, "symmetry": "Eg", "relative_intensity": null, "raman_active": true, "kinetic_energy": "Sr 99%"}, {"frequency_cm-1": 134, "symmetry": "A1g", "relative_intensity": null, "raman_active": true, "kinetic_energy": "Sr 43%, Mn 34%, O 22%"}, {"frequency_cm-1": 138, "symmetry": "A2u (∥ c)", "relative_intensity": 2, "raman_active": false, "kinetic_energy": "Sr 79%, F 17%"}, {"frequency_cm-1": 155, "symmetry": "Eg", "relative_intensity": null, "raman_active": true, "kinetic_energy": "F 82%"}, {"frequency_cm-1": 176, "symmetry": "Eu (⊥ c)", "relative_intensity": 21, "raman_active": false, "kinetic_energy": "Sr 34%, O 33%, Mn 33%"}, {"frequency_cm-1": 183, "symmetry": "Eg", "relative_intensity": null, "raman_active": true, "kinetic_energy": "Mn 34%, Sr 26%, O 23%"}, {"frequency_cm-1": 188, "symmetry": "A1g", "relative_intensity": null, "raman_active": true, "kinetic_energy": "Sr 91%"}, {"frequency_cm-1": 211, "symmetry": "A2u (∥ c)", "relative_intensity": 8, "raman_active": false, "kinetic_energy": "Mn 44%, Sr 38%, O 19%"}, {"frequency_cm-1": 221, "symmetry": "B1g", "relative_intensity": null, "raman_active": true, "kinetic_energy": "O 100%"}, {"frequency_cm-1": 222, "symmetry": "B2u", "relative_intensity": null, "raman_active": false, "kinetic_energy": "O 100%"}, {"frequency_cm-1": 223, "symmetry": "Eu (⊥ c)", "relative_intensity": 14, "raman_active": false, "kinetic_energy": "O 79%, Mn 17%"}, {"frequency_cm-1": 234, "symmetry": "A1g", "relative_intensity": null, "raman_active": true, "kinetic_energy": "Sr 56%, Mn 36%"}, {"frequency_cm-1": 246, "symmetry": "Eg", "relative_intensity": null, "raman_active": true, "kinetic_energy": "O 90%"}, {"frequency_cm-1": 273, "symmetry": "A2u (∥ c)", "relative_intensity": 27, "raman_active": false, "kinetic_energy": "F 62%, Sr 18%"}, {"frequency_cm-1": 278, "symmetry": "A1g", "relative_intensity": null, "raman_active": true, "kinetic_energy": "F 96%"}, {"frequency_cm-1": 375, "symmetry": "Eu (⊥ c)", "relative_intensity": 63, "raman_active": false, "kinetic_energy": "O 78%, Mn 21%"}, {"frequency_cm-1": 375, "symmetry": "Eg", "relative_intensity": null, "raman_active": true, "kinetic_energy": "O 78%, Mn 21%"}, {"frequency_cm-1": 413, "symmetry": "A2u (∥ c)", "relative_intensity": 7, "raman_active": false, "kinetic_energy": "O 67%, Mn 21%"}, {"frequency_cm-1": 451, "symmetry": "A1g", "relative_intensity": null, "raman_active": true, "kinetic_energy": "O 86%"}, {"frequency_cm-1": 543, "symmetry": "A1g", "relative_intensity": null, "raman_active": true, "kinetic_energy": "O 86%", "motion": "stretches Mn–O"}, {"frequency_cm-1": 552, "symmetry": "A2u (∥ c)", "relative_intensity": 8, "raman_active": false, "kinetic_energy": "O 87%", "motion": "stretches Mn–O"}, {"frequency_cm-1": 589, "symmetry": "Eu (⊥ c)", "relative_intensity": 100, "raman_active": false, "kinetic_energy": "O 91%", "motion": "stretches Mn–O"}, {"frequency_cm-1": 589, "symmetry": "Eg", "relative_intensity": null, "raman_active": true, "kinetic_energy": "O 91%", "motion": "stretches Mn–O"}]}, "ground_state": {"method": "r²SCAN+U", "program": "dft", "energy_above_hull_meV_per_atom": 27, "magnetic_order": "antiferromagnetic", "kind_of_order_is_decided_in_this_method": false}, "notes_on_the_results": {"notes": ["The Born charges, as means over directions and each element's atoms, are 2.44 for Sr, 3.55 for Mn, −2.33 for O and −1.44 for F. A line's dipole needn't follow from the mean Born charges, since their principal values run from 2.16 to 3.09 for Sr, from 1.89 to 4.38 for Mn, from −4.20 to −1.39 for O and from −1.97 to −1.18 for F."]}, "run_times": {"this_property": ["r²SCAN+U finite-difference Γ-point phonons with their ground state (28 atoms, 64 k-points, spin-polarised): 8.4 min on 16 vCPUs (Intel Xeon).", "r²SCAN+U single point with Berry-phase polarisation, 19 runs (28 atoms, 147 k-points, spin-polarised): 10 s to 5.8 min each on 16 vCPUs, summing to 32 min.", "HSE06 single point (28 atoms, 32 k-points, spin-polarised): 12 min on 16 vCPUs (Intel Xeon).", "HSE06 DFPT permittivity and Born charges with their ground state (28 atoms, 32 k-points, further k-points of its own for the field's response, spin-polarised): 22 min on 32 vCPUs (Intel Xeon).", "Together these used 26 vCPU-hours."]}}